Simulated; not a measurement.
{"formula": "C16H30Si2", "space_group": "P-1", "property": "spin–orbit splittings at the band edges", "method": {"name": "r²SCAN with spin–orbit coupling", "program": "dft", "known_error": "In our tests on 11 semiconductors with no atom heavier than tellurium, r²SCAN's split-off energies were typically 5% under the measured ones (in Carrier and Wei, arXiv:cond-mat/0403409), while its gaps are usually too narrow, and its spin splittings have had only one test against measurement (Sakano et al., arXiv:1205.3005)."}, "notes": ["The bands, and so the gap, were made self-consistent with spin–orbit coupling, with no atom moved.", "The crystal has an inversion, which with time reversal keeps every level twofold, so no band's spins are split.", "Coordinates of k are in the reciprocal axes of the conventional cell.", "The remaining notes are on the crystal's structure and ground state.", "In a crystal of molecules, the gap in r²SCAN+rVV10 was typically 35 to 45% narrower than by G₀W₀ in our tests."], "structure": {"cell": {"a": 6.167, "b": 8.835, "c": 8.791, "alpha": 70.16, "beta": 72.19, "gamma": 84.26}, "sites": [["Si", "2i", 0.0531, 0.265, 0.3073], ["C", "2i", 0.0263, 0.2427, 0.1095], ["C", "2i", 0.0568, 0.9209, 0.5056], ["C", "2i", 0.1151, 0.557, 0.6527], ["C", "2i", 0.2337, 0.8994, 0.3855], ["C", "2i", 0.359, 0.2996, 0.2823], ["C", "2i", 0.3774, 0.7981, 0.1449], ["C", "2i", 0.3504, 0.1224, 0.7248], ["C", "2i", 0.4085, 0.8624, 0.2753], ["H", "2i", 0.0243, 0.4464, 0.74], ["H", "2i", 0.1161, 0.3407, -0.001], ["H", "2i", 0.0986, 0.1293, 0.0933], ["H", "2i", 0.1391, 0.5582, 0.524], ["H", "2i", 0.1523, 0.7537, 0.8881], ["H", "2i", 0.1998, 0.8027, 0.1457], ["H", "2i", 0.2833, 0.5534, 0.6708], ["H", "2i", 0.2506, 0.0445, 0.8481], ["H", "2i", 0.2673, 0.2401, 0.7026], ["H", "2i", 0.3729, 0.3391, 0.384], ["H", "2i", 0.3422, 0.0732, 0.6286], ["H", "2i", 0.4329, 0.3935, 0.162], ["H", "2i", 0.4339, 0.6726, 0.1704], ["H", "2i", 0.4616, 0.1913, 0.2842], ["H", "2i", 0.4813, 0.8649, 0.0177]], "relaxed_in": "r²SCAN+rVV10", "starting_structure": "a measured one from the Crystallography Open Database"}, "values": {"r²SCAN_gap_without_the_coupling_eV": 3.95, "r²SCAN_gap_with_the_coupling_eV": 3.95, "valence_top_at": "zone-boundary point k = (0, 0.5, 0)", "conduction_bottom_at": "near k = (0.46, −0.17, 0.08)", "valence_spin_splitting_meV": 0, "valence_spin_splitting_coefficient_α_eV_Å": 0, "conduction_spin_splitting_meV": 0, "conduction_spin_splitting_coefficient_α_eV_Å": 0}, "ground_state": {"method": "r²SCAN+rVV10", "program": "dft", "energy_above_hull_meV_per_atom": 123, "magnetic_order": "none"}, "notes_on_the_results": {"notes": ["Without the coupling, neither edge is a threefold level that lies clear of the other bands, so no split-off energy is given.", "The remaining notes are on the crystal's structure and ground state.", "Its volume ends 9% smaller than in the measured structure from which it began. The calculation leaves out thermal and zero-point expansion."]}, "run_times": {"this_property": ["r²SCAN single point, 2 runs (48 atoms): 7 s (36 k-points) and 13 s (96 k-points) on 16 vCPUs (AMD EPYC).", "r²SCAN single point with band energies, 2 runs (48 atoms, 36 k-points): 13 s (bands at 53 k-points) and 15 s (bands at 117 k-points) on 16 vCPUs (AMD EPYC).", "r²SCAN+SOC single point with band energies (48 atoms, 36 k-points, with a search for the band edges over many further k-points): 19 s on 16 vCPUs (AMD EPYC).", "Together these used 18 vCPU-minutes."]}}